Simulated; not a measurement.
{"material": "amorphous As₂₄Sb₇S₆₉", "nominal_atomic_percent": {"As": 24.0, "S": 69.0, "Sb": 7.0}, "how_its_cells_were_made": "A learned potential (a NEP) cooled 6 melts of about 100 atoms (starting temperature 1200 K) at 0.7 K/ps, under 0.3 GPa, and another, PET-MAD, annealed them. VASP, in r²SCAN+rVV10 without spin, then relaxed each glass's atoms and volume at 0 K. The melts were cooled under a load, which was chosen to bring six trial glasses near their measured densities. So fast a quench leaves more disorder than a real glass has, and the composition may really crystallise or unmix.", "cell": "Number 2 of 6. One cell's values scatter about the glass's.", "atoms_in_the_cell": {"As": 25, "S": 71, "Sb": 7}, "structure": {"method": "A learned potential's quench, last relaxed in r²SCAN+rVV10 by our DFT code.", "cubic_cell_side_angstrom": 14.144, "positions_angstrom": {"As": [[5.65, 10.15, 13.6], [13.66, 4.2, 11.76], [13.04, 2.1, 9.17], [10.04, 5.64, 0.53], [8.57, 2.18, 2.59], [4.35, 6.14, 10.72], [10.23, 3.57, 9.54], [3.55, 11.45, 3.8], [12.51, 3.44, 0.83], [6.65, 4.95, 1.14], [5.0, 12.76, 10.86], [0.08, 8.34, 10.59], [11.93, 7.56, 7.55], [1.6, 7.61, 0.93], [3.31, 13.98, 1.75], [6.09, 1.48, 8.69], [10.86, 11.51, 0.54], [3.46, 9.51, 10.07], [10.88, 6.33, 5.02], [4.31, 1.98, 4.34], [5.99, 9.96, 5.46], [6.26, 4.75, 5.35], [10.53, 9.82, 9.4], [3.23, 11.37, 7.04], [7.5, 13.52, 4.05]], "S": [[2.69, 1.86, 2.71], [1.15, 7.04, 9.08], [10.19, 6.6, 11.22], [9.73, 9.82, 11.56], [9.0, 11.27, 8.7], [13.93, 10.03, 9.08], [2.13, 0.37, 14.08], [8.71, 8.06, 11.32], [1.18, 5.64, 12.33], [6.57, 6.74, 4.13], [8.18, 4.43, 2.75], [2.35, 10.18, 5.26], [12.13, 4.09, 8.43], [5.37, 2.01, 10.78], [1.85, 12.51, 2.72], [12.98, 13.18, 4.57], [3.0, 2.29, 6.18], [8.91, 8.81, 2.51], [11.5, 9.43, 6.39], [4.67, 4.16, 3.85], [10.49, 3.41, 14.09], [9.95, 13.41, 1.58], [4.78, 5.47, 12.81], [13.0, 5.38, 1.52], [7.93, 1.55, 4.67], [10.94, 12.69, 12.75], [2.8, 13.25, 10.71], [12.87, 2.02, 2.49], [12.56, 10.41, 2.9], [13.95, 2.69, 13.48], [12.55, 13.95, 13.07], [6.15, 6.44, 8.09], [13.01, 11.59, 1.24], [0.51, 7.88, 2.94], [12.4, 11.13, 9.87], [9.48, 8.93, 0.69], [13.93, 13.67, 11.64], [0.98, 13.73, 7.64], [8.01, 9.11, 5.84], [5.1, 10.16, 7.55], [7.43, 12.81, 6.13], [2.57, 8.31, 8.3], [4.96, 8.52, 0.94], [13.61, 2.24, 5.97], [1.93, 8.99, 11.69], [2.63, 5.71, 1.58], [3.97, 12.95, 5.53], [9.29, 2.29, 7.85], [10.02, 6.33, 7.14], [8.04, 5.77, 13.66], [6.3, 5.32, 9.8], [8.29, 0.9, 8.98], [5.15, 8.27, 10.9], [4.78, 5.5, 6.87], [6.56, 1.6, 1.66], [5.94, 0.41, 11.9], [11.24, 6.66, 12.96], [11.39, 13.7, 7.58], [13.03, 6.55, 5.76], [4.3, 11.8, 13.86], [3.18, 9.12, 1.72], [5.43, 13.46, 8.73], [6.55, 2.87, 0.09], [9.74, 12.96, 3.55], [0.68, 2.88, 10.37], [10.96, 4.09, 4.54], [7.31, 11.26, 0.95], [11.37, 2.0, 10.73], [5.06, 8.0, 4.6], [12.75, 8.44, 2.38], [7.39, 10.39, 2.69]], "Sb": [[1.4, 0.55, 5.43], [13.27, 12.25, 6.86], [11.51, 0.81, 5.48], [13.37, 3.96, 4.07], [1.8, 12.4, 12.79], [9.41, 11.12, 6.27], [2.74, 4.32, 13.68]]}}, "density": {"method": "The volume that VASP's r²SCAN+rVV10 gave after the learned potential's quench.", "known_error": "It was about 4% under the measured density in 32 chalcogenide glasses and films.", "g_per_cm3": 2.94}, "thermal_conductivity": {"method": "Calculated by the harmonic theory of Allen and Feldman, in r²SCAN+rVV10 without spin, by our plane-wave PAW DFT code. That relaxed the cell's atoms again at its volume, to 0.003 eV/Å, and found its force constants by perturbation theory, at 300 eV and Γ. They were interpolated to 4×4×4 wavevectors. The long-ranged forces of the Born charges are left out in this cell, and the levels there are smeared by 0.05 eV. A mode's diffusivity sums its couplings to the others by the heat flux, and we gave that sum's delta function a Gaussian's standard deviation of 0.54 meV, which is four spacings of the lower half of the modes. The modes have Bose–Einstein statistics, and the structure is frozen at every temperature. Anharmonicity, the long free paths of sound waves, any electrons' heat and a film's interfaces are left out.", "known_error": "It usually reads low, and it failed its check on changes. For about 35 chalcogenide glasses and films at room temperature, it gave a median of about 0.75 of the measured value, and 0.6 to 1.15 for eight in ten. Most bulk selenides read about 0.7, as did Ge₂Sb₂Te₅, the best-measured film, while one laboratory's films and two Te-rich glasses mostly read high. It followed the changes among bulk Ge–Ga–Se glasses, but among like tellurides it did worse than assuming none. Other temperatures are unchecked, and many such glasses soften or crystallise below 600 K.", "at_300_k_w_per_m_k": 0.165, "along_x_y_and_z_at_300_k_w_per_m_k": [0.161, 0.179, 0.156], "by_temperature_w_per_m_k": {"100 K": 0.144, "150 K": 0.155, "200 K": 0.161, "250 K": 0.164, "300 K": 0.165, "400 K": 0.167, "500 K": 0.168, "600 K": 0.169}, "notes_on_the_results": {"cautions": ["Its response to a field was very uneven, or off by over 10% by the program's estimate, so it was run again without the field."]}}, "run_times": ["r²SCAN+rVV10 relaxation, perturbation theory with a field and Allen–Feldman sums in our DFT code (103 atoms): 650 s on 16 vCPUs (AMD EPYC).", "r²SCAN+rVV10 relaxation, perturbation theory and Allen–Feldman sums in our DFT code (103 atoms): 554 s on 16 vCPUs (AMD EPYC)."]}